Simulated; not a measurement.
{"film": "amorphous Ge₂As₃Se₅", "guest": "Ir", "charge": "+1", "method": "Plane-wave PAW DFT in our DFT code, at Γ, in fixed periodic cells with one added atom of the guest. Many starts were proposed by a learned potential, and r²SCAN found every structure here, with a cutoff of 330 eV, coarse grids and a held total spin. Energies are single points at those structures, with a free spin and the program's search for lower electronic states, in r²SCAN, r²SCAN+rVV10 and PBEsol at 570 eV, and in HSE06 and DD-PBE0 at 510 eV. (The cutoffs are smooth, and the program's warnings quote their upper ends, 10% higher.) Another method may prefer another site, spin or path than r²SCAN's. DD-PBE0 is PBE0 with 1/ε∞ of exact exchange, here 0.14. A full shell with a wide gap was tested for a magnetic state only in r²SCAN. There is no spin–orbit coupling, and no thermal or zero-point term. A cell's highest filled and lowest empty Kohn–Sham levels are given where they lie at the guest, shifted for its images, which can put them outside the gap.", "cells": "The film is modelled by 6 periodic cells, with no surface, which were chosen from 10 for a low energy and a wide gap. First a learned NEP potential quenched them from the melt at a median rate of about 0.5 K/ps under 0.3 GPa, and the learned PET-MAD-S 1.6 annealed those. r²SCAN, in an earlier build of our DFT code, then aged each by keeping whichever of over 100 local disturbances lowered it, and r²SCAN+rVV10 relaxed it to zero stress. This record uses 2 of them.", "check_against_measurements": "This film and charge haven't been checked. In the method's main check, which it missed, singly charged ions' barriers in SiO₂ and As₂Se₃ were about a quarter too low. Six looser comparisons were from 56% too low to 31% too high, and four disputed or doubtful measurements were missed by factors of 2 to 9.", "known_errors": "Cells' barriers scatter by a median 21% of their mean. A missed chain leaves a barrier too high, and a missed site too low. Searched twice as hard from another seed, 11 barriers under 2.8 eV moved by a mean of 7% (37% at worst). Higher ones are usually too high: 11 moved by a mean of 12% (39% at worst), mostly downwards. The RPA, at r²SCAN's structures, differed from 113 full shells' barriers by a mean of 4%, and VASP's r²SCAN from 14 barriers by 1%. In cells four times as large, 9 barriers at charge +1 moved by a mean of 1.4%, and 3 other saddles weren't found again. Real films have rarer and deeper traps, and other defects, than a few small cells do.", "film_alone": {"atoms_in_a_cell": {"As": 30, "Ge": 20, "Se": 50}, "density_g_per_cm3": 4.48, "r²SCAN_permittivity_at_Γ_as_a_median_of_three_cells": {"static": 9.21, "optical": 6.99}, "gap_at_Γ_eV": {"r²SCAN": 1.32, "r²SCAN+rVV10": 1.31, "PBEsol": 1.06, "HSE06": 1.78, "DD-PBE0": 1.85}, "flaws_summed_over_these_cells": {"As with 4 bonds": 1, "Ge with 3 bonds": 2, "Ge with 2 bonds": 2, "Se with 3 bonds": 3, "Se with 1 bonds": 2}}, "definitions": "A cell's barrier is the highest top on the lowest chain of hops found that takes the guest from its lowest site to a site at least 10 Å away, and counts from the lowest site. The search, in r²SCAN, pulled the guest from the low sites in many directions, ran elastic bands between some of them, converged the saddles that mattered, and relaxed to both sides of each. The other methods were run only at the first site and r²SCAN's one or two highest tops, so they can miss their own highest. It's that atom's own barrier, with no field and no other defect. The charge is the whole cell's, and the barrier has no correction for its images. The film's strain energy is that of its atoms as they stand, with the guest taken away, over the untouched film. Its lasting change compares the last site with the first, each emptied and relaxed. Two of the film's atoms count as bonded up to 0.33 Å over their covalent radii's sum, unless both are Si, Ge, B or P and they share two or more N, O or C neighbours. A bond is listed as broken or made only if their distance also changes by over 0.5 Å, and a metal's contacts with metals, Si or Ge aren't listed.", "this_charge's_mean_energy_over_the_stablest_at_mid-gap_eV": {"r²SCAN": 0.09, "HSE06": 0.0}, "methods_spread_percent_of_r²SCAN's": 16, "methods_agree_on_the_cells'_order": true, "rates": {"about": "log₁₀ of the rate a second of such a move, from each method's mean barrier, with an assumed prefactor of 10¹³ a second, no field, and the film and the charge unchanged. An error of 0.2 eV is 1.5 powers of ten at 400 °C.", "100 °C": {"r²SCAN": -21.4, "r²SCAN+rVV10": -21.3, "PBEsol": -16.0, "HSE06": -21.4, "DD-PBE0": -19.8, "r²SCAN's_slowest_and_fastest_cells": [-22.7, -20.3]}, "400 °C": {"r²SCAN": -6.1, "r²SCAN+rVV10": -6.0, "PBEsol": -3.1, "HSE06": -6.1, "DD-PBE0": -5.2, "r²SCAN's_slowest_and_fastest_cells": [-6.8, -5.5]}}, "by_cell": {"cell 1": {"search": "7 paths that a learned potential proposed, 308 pulls (107 of them drawing together atoms of the film that had lost a bond) and 12 bands met 249 sites and 31 converged saddles, in 24,255 force calls, of which the last 5,251 gained little or nothing.", "r²SCAN": {"lowest_site": {"film's_bonds_changed": {"broken": {"As–Se": 1, "As–As": 1, "Ge–Se": 2}, "made": {"As–Ge": 1, "As–Se": 1, "Ge–Se": 2}}, "neighbours_Å": "Ge 2.41, Se 2.44, Se 2.51, Se 2.53, Se 2.57, Se 2.60", "guest's_Bader_charge_e": 0.1, "cell's_moment_μB": 0, "film's_strain_energy_eV": 2.44, "atoms_within_3.6_Å_of_the_guest_xyz": "Ge -0.32 -2.25 0.79; Se -1.89 0.20 -1.53; Se 1.20 -0.75 -2.07; Se -1.49 1.00 1.79; Se 2.17 -0.41 1.31; Se 0.56 2.49 -0.51; Ge -3.36 0.75 0.37"}, "highest_top": {"distance_from_the_lowest_site_Å": 5.8, "film's_bonds_changed_since_then": {"broken": {"As–Ge": 1, "As–Se": 1, "Ge–Se": 2}, "made": {"As–Se": 1, "As–As": 1, "Ge–Se": 3}}, "neighbours_Å": "Se 2.33, Se 2.40, Se 2.45, Se 2.60, Se 3.10", "guest's_Bader_charge_e": 0.06, "cell's_moment_μB": 0, "highest_filled_level": {"over_the_film's_valence_edge_eV": -0.16, "share_on_the_guest": 0.34}, "film's_strain_energy_eV": 1.3, "atoms_within_3.6_Å_of_the_guest_xyz": "Se -0.56 1.89 1.24; Se 2.10 0.76 -0.88; Se -1.13 -1.01 1.92; Se -0.40 -0.38 -2.54; Se 1.45 -2.52 1.06"}, "hops": [{"top_eV": 2.33, "neighbours_at_the_top_Å": "Se 2.34, Ge 2.39, Se 2.44, Se 2.45, Se 2.58", "next_site_eV": 1.7, "neighbours_there_Å": "Se 2.43, Se 2.44, As 2.45, Se 2.46, Se 2.54", "guest_moves_Å": 4.6, "film's_largest_move_Å": 2.5, "lesser_sites_passed": 7}, {"top_eV": 2.09, "neighbours_at_the_top_Å": "As 2.38, Se 2.38, Se 2.47, Se 2.49, Se 2.74", "next_site_eV": 1.1, "neighbours_there_Å": "As 2.39, Se 2.42, Se 2.46, Se 2.48, Se 2.53", "guest_moves_Å": 2.4, "film's_largest_move_Å": 0.8, "lesser_sites_passed": 2}, {"top_eV": 2.64, "neighbours_at_the_top_Å": "Se 2.33, Se 2.40, Se 2.45, Se 2.60, Se 3.10", "next_site_eV": 1.86, "neighbours_there_Å": "Se 2.39, Se 2.44, Se 2.44, Se 2.46", "guest_moves_Å": 2.6, "film's_largest_move_Å": 1.1}, {"top_eV": 2.51, "top_is": "the highest point of a pull or a band, as no saddle converged", "neighbours_at_the_top_Å": "Se 2.39, Se 2.39, Se 2.41, Se 2.42, As 3.06", "next_site_eV": 1.09, "neighbours_there_Å": "As 2.40, As 2.40, Se 2.43, Se 2.56, Se 2.59, Se 2.64", "guest_moves_Å": 3.7, "film's_largest_move_Å": 0.9, "lesser_sites_passed": 6}, {"top_eV": 2.37, "neighbours_at_the_top_Å": "As 2.26, Se 2.43, As 2.46, Se 2.48, Se 2.90, Se 3.11", "next_site_eV": 1.0, "neighbours_there_Å": "Se 2.42, As 2.45, As 2.45, Se 2.58, Se 2.69, Se 2.74", "guest_moves_Å": 3.6, "film's_largest_move_Å": 1.7, "lesser_sites_passed": 2}, {"top_eV": 2.51, "neighbours_at_the_top_Å": "Se 2.33, Se 2.39, As 2.39, Se 2.53", "next_site_eV": 1.94, "neighbours_there_Å": "Se 2.39, As 2.42, Se 2.43, Se 2.49, As 2.64", "guest_moves_Å": 1.5, "film's_largest_move_Å": 1.4}], "film's_bonds_changed_at_the_end": {"broken": {"As–Ge": 1, "As–Se": 2, "Ge–Se": 2}, "made": {"As–Se": 2, "As–As": 1, "Ge–Se": 3}}, "lasting_change_in_the_film_eV": -0.31}}, "cell 2": {"search": "5 paths that a learned potential proposed, 352 pulls (126 of them drawing together atoms of the film that had lost a bond) and 15 bands met 331 sites and 37 converged saddles, in 30,131 force calls, of which the last 4,230 gained little or nothing.", "r²SCAN": {"lowest_site": {"film's_bonds_changed": {"broken": {"As–As": 1, "As–Se": 1, "Ge–Se": 1}, "made": {"Ge–Ge": 1}}, "neighbours_Å": "As 2.35, Se 2.44, Se 2.45, As 2.46, As 2.48", "guest's_Bader_charge_e": -0.19, "cell's_moment_μB": 0, "film's_strain_energy_eV": 1.89, "atoms_within_3.6_Å_of_the_guest_xyz": "As -0.19 2.07 1.10; Se 1.14 0.92 -1.95; Se 0.47 -1.62 1.78; As -2.41 -0.39 -0.23; As 2.29 -0.52 0.80; As 0.47 -1.14 -3.11"}, "highest_top": {"distance_from_the_lowest_site_Å": 6.2, "film's_bonds_changed_since_then": {"broken": {"As–Se": 2, "Ge–Ge": 1}, "made": {"As–Se": 2, "Ge–Se": 1}}, "neighbours_Å": "Se 2.41, Se 2.43, As 2.45, As 2.51, Se 2.55", "guest's_Bader_charge_e": -0.05, "cell's_moment_μB": 0, "film's_strain_energy_eV": 2.1, "atoms_within_3.6_Å_of_the_guest_xyz": "Se -0.82 -0.91 2.07; Se -0.26 1.32 -2.02; As -0.83 -2.13 -0.87; As 2.41 -0.67 0.16; Se 1.63 1.50 1.28; Ge 0.06 1.06 3.09; Se -2.11 2.56 0.61; As -3.22 -0.59 -0.90"}, "hops": [{"top_eV": 1.47, "neighbours_at_the_top_Å": "Se 2.35, As 2.40, As 2.41, As 2.42, Se 3.01", "next_site_eV": 0.48, "neighbours_there_Å": "As 2.47, Se 2.48, As 2.52, As 2.53, Se 2.64, Se 2.64, Se 2.83", "guest_moves_Å": 2.7, "film's_largest_move_Å": 2.9, "lesser_sites_passed": 4}, {"top_eV": 2.18, "neighbours_at_the_top_Å": "As 2.38, As 2.42, Se 2.45, Se 2.49", "next_site_eV": 1.33, "neighbours_there_Å": "As 2.41, As 2.41, Se 2.43, Se 2.49, Se 2.58", "guest_moves_Å": 2.8, "film's_largest_move_Å": 3.5, "lesser_sites_passed": 3}, {"top_eV": 2.47, "neighbours_at_the_top_Å": "Se 2.41, Se 2.43, As 2.45, As 2.51, Se 2.55", "next_site_eV": 1.15, "neighbours_there_Å": "As 2.41, Se 2.41, Se 2.50, Se 2.52, As 2.63, Se 3.17", "guest_moves_Å": 3.3, "film's_largest_move_Å": 3.4, "lesser_sites_passed": 2}, {"top_eV": 1.83, "top_is": "the highest point of a pull or a band, as no saddle converged", "neighbours_at_the_top_Å": "As 2.42, Se 2.43, Se 2.51, Se 2.55, As 2.61, Se 2.96", "next_site_eV": 1.12, "neighbours_there_Å": "Se 2.41, As 2.41, Se 2.49, Se 2.51, As 2.63", "guest_moves_Å": 0.1, "film's_largest_move_Å": 1.0}, {"top_eV": 2.19, "top_is": "the highest point of a pull or a band, as no saddle converged", "neighbours_at_the_top_Å": "As 2.36, Se 2.46, Se 2.46, As 2.53, Se 2.99", "next_site_eV": 1.37, "neighbours_there_Å": "Se 2.42, Se 2.48, Se 2.50, Se 2.58, As 2.59, As 2.79", "guest_moves_Å": 2.0, "film's_largest_move_Å": 0.9, "lesser_sites_passed": 1}, {"top_eV": 2.03, "top_is": "a site with next to no barrier beside it", "neighbours_at_the_top_Å": "Ge 2.40, As 2.46, Se 2.47, Se 2.54, Se 2.61", "next_site_eV": 2.03, "neighbours_there_Å": "Ge 2.40, As 2.46, Se 2.47, Se 2.54, Se 2.61", "guest_moves_Å": 1.0, "film's_largest_move_Å": 0.9}], "film's_bonds_changed_at_the_end": {"broken": {"As–Se": 2, "As–Ge": 1, "Ge–Se": 1, "Ge–Ge": 1}, "made": {"As–Se": 2, "As–As": 1, "Ge–Se": 1}}, "lasting_change_in_the_film_eV": -1.23}}}, "doubts": ["Some of these results are doubtful; see the notes after them."], "notes_on_the_results": {"doubts": ["At the lowest site in cell 1, the guest binds to or undoes a flaw of the cell's own (As with 4 bonds, Ge with 2 bonds, Se with 1 bonds), which may hold some of the charge, and may be rarer in a real film.", "At the lowest site in cell 2, the guest binds to or undoes a flaw of the cell's own (Ge with 3 bonds, Se with 1 bonds, Se with 3 bonds), which may hold some of the charge, and may be rarer in a real film."]}, "run_times": ["further relaxations at one charge, in r²SCAN at the searches' cutoff, in our DFT code, 2 runs (101 atoms): 226 to 229 s each on one H100.", "a stretch of the search for hops, in r²SCAN at the searches' cutoff, in our DFT code, 4 runs (101 atoms): 472 to 2,983 s each on one H100.", "searches for saddles and their ends with a learned potential, and not DFT, 4 runs (101 atoms): 703 to 787 s each on one shared H100.", "saddles from proposed paths, in r²SCAN at the searches' cutoff, in our DFT code, 2 runs (101 atoms): 362 to 433 s each on one H100.", "bands that could complete a lower chain, in r²SCAN at the searches' cutoff, in our DFT code, 2 runs (101 atoms): 25 to 110 s each on one H100.", "single points in r²SCAN, with the search for lower states, in our DFT code, 8 runs (100 to 101 atoms): 340 to 2,082 s each on 8 vCPUs (AMD EPYC 9755).", "single points in r²SCAN, then r²SCAN+rVV10, then PBEsol, with the search for lower states, in our DFT code, 5 runs (101 atoms): 603 to 1,289 s each on 8 vCPUs (AMD EPYC 9755).", "single points in HSE06, then DD-PBE0, with the search for lower states, in our DFT code, 5 runs (101 atoms): 50 to 74 s each on one H100.", "relaxations of the film with the guest taken out, in r²SCAN at the searches' cutoff, in our DFT code, 2 runs (100 atoms): 822 to 854 s each on 4 vCPUs (AMD EPYC 9755)."]}